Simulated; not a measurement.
{"formula": "Sc3Zr2", "space_group": "R-3m", "property": "orbital make-up of the electronic states", "method": {"name": "r²SCAN, with Löwdin's projections of the states", "program": "our DFT code", "known_error": "In our tests on 61 crystals, our DFT code and VASP agreed within 0.05 eV on a centre and 1 point on a share nine times in ten, but another choice of orbitals often changes a share by 10 to 60% of itself, and typically moves a centre by 0.1 eV, or by 0.3 for an early metal's d and 0.7 for a metal's p."}, "notes": ["Our DFT code projects the states on free atoms' orbitals, made orthogonal by Löwdin's method, and our own script averages over energy, so counts and shares are approximate.", "A shell's centre is the mean energy of the middle 80% of its filled states, over all its element's atoms, and its marks are the means around their 10% and 90% points. Its count includes its share of the bonds, so a formally empty shell has one too.", "Energies are from the Fermi level, and states are counted down to −17 eV. A shell may have gaps between its marks, so its centre is a mean and needn't be a level. Weight in a distant band can pull a mark far out, and the centre too.", "Densities of states are of both spins, and are converged to about 5%, except beside narrow peaks and in dips. Those at the Fermi level are averaged over about 0.1 eV, so beside a steep edge they take in its tail.", "The rest of the states lies in shells that aren't named, such as most elements' outer s, or in no orbital, as between the atoms. Most metals' empty p shells aren't projected on, so their neighbours' counts and shares take in part of that weight.", "The d shell of Sc is wide enough to take in part of the neighbours' states, so its weight in the filled states and at the Fermi level can be too high."], "caution": "The crystal's structure or ground state is in some doubt; see the notes after the results.", "structure": {"cell": {"a": 3.234, "c": 39.946}, "sites": [["Sc", "3a", 0, 0, 0], ["Sc", "6c", 0, 0, 0.2025], ["Zr", "6c", 0, 0, 0.4002]], "relaxed_in": "r²SCAN", "starting_structure": "a calculated one from the Alexandria database"}, "values": {"filled_shells": {"Sc 3d": {"electrons_per_atom": 1.8, "centre_eV": -0.99, "lower_mark_eV": -2.2, "upper_mark_eV": -0.2}, "Zr 4d": {"electrons_per_atom": 3.2, "centre_eV": -1.21, "lower_mark_eV": -2.3, "upper_mark_eV": -0.3}}, "states_at_the_fermi_level_per_eV_per_atom": 1.33, "mean_states_per_eV_per_atom_in_ranges_from_the_fermi_level": {"−1.5 to 0 eV": 1.24, "−0.3 to 0 eV": 1.35, "0 to 0.3 eV": 1.53, "0 to 1.5 eV": 1.49}, "shares_at_the_fermi_level_percent": {"Sc 3d": 48, "Zr 4d": 35, "the rest": 17}, "states_at_the_fermi_level_per_eV_per_atom_of_its_element": {"Sc 3d": 1.08, "Zr 4d": 1.15}}, "ground_state": {"method": "r²SCAN", "program": "our DFT code", "energy_above_hull_meV_per_atom": 78, "magnetic_order": "antiferromagnetic"}, "notes_on_the_results": {"notes": ["Within 1.5 eV of the Fermi level the density of states, per eV and atom and averaged over about 0.1 eV, is highest (1.79) at +0.80 eV. Within 1.5 eV of the Fermi level it is lowest (0.89) at the lower end of that range.", "The remaining notes are on the crystal's structure and ground state.", "Another structure of this formula, one built by analogy with a form of Sc₃Hf₂, in space group C2/c, lies 59 meV per atom below the crystal.", "DFT often gives a metal weak moments that the real one lacks, so this one's may not be real."]}, "run_times": {"this_property": ["Our DFT code, r²SCAN single point with density of states, 2 runs (10 atoms, 13×13×13 k-mesh, 23×23×23 k-mesh for the density of states, spin-polarised): 5.4 to 10 min each on 16 vCPUs (Intel Xeon)."]}}